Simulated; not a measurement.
{"formula": "Ca2LuNbO6", "space_group": "P2_1/c", "property": "large polarons", "method": {"name": "r²SCAN, by Fröhlich's model and Feynman's solution of it, from the band masses, the Born charges and the vibrations at Γ", "program": "dft", "known_error": "In our tests on six simple semiconductors and halides, the electrons' coupling lay within 20% of the value that follows from measurements in five (listed by Devreese, arXiv:cond-mat/0004497) and was half of it in CuCl (whose measured phonon we took from memory), and holes, edges of d or f bands and compounds of Pb, Bi or Po weren't tested."}, "notes": ["r²SCAN puts lutetium's filled 4f level too high, which may make the holes too heavy. In our tests on 66 wide-gap oxides of Lu, their conductivity mass in r²SCAN was typically 1.5 times that on HSE06's bands, and in 20 it was over twice that.", "Masses are in electron masses, at the polar phonons' energy from each band edge, and α is the Fröhlich coupling. The model leaves out short-range forces, which can trap a carrier whatever its α.", "Here k is in the reciprocal vectors of the cell that is given.", "The remaining notes are on the crystal's structure and ground state.", "In a wide-gap oxide of Ti, V, Nb, Ta, Mo or W, the gap in r²SCAN is typically 0 to 15% below the measured edge of absorption, by our tests."], "caution": "The crystal's structure or ground state is in some doubt; see the notes after the results.", "structure": {"cell": {"a": 5.552, "b": 5.766, "c": 9.719, "beta": 124.76}, "sites": [["Ca", "4e", 0.2623, 0.054, 0.7477], ["Lu", "2a", 0, 0, 0], ["Nb", "2d", 0.5, 0, 0.5], ["O", "4e", 0.1546, 0.0432, 0.2634], ["O", "4e", 0.2637, 0.6876, 0.0538], ["O", "4e", 0.3785, 0.213, 0.0617]], "relaxed_in": "r²SCAN", "starting_structure": "a calculated one from the Open Quantum Materials Database"}, "values": {"electron_frohlich_coupling": 3.0, "electron_polaron_binding_meV": 222, "electron_polaron_mass_m_e": 2.4, "hole_frohlich_coupling": 4.27, "hole_polaron_binding_meV": 325, "hole_polaron_mass_m_e": null, "mean_longitudinal_polar_phonon_meV": 71}, "ground_state": {"method": "r²SCAN", "program": "dft", "energy_above_hull_meV_per_atom": 0, "magnetic_order": "none"}, "notes_on_the_results": {"notes": ["ε∞ is 4.37 and ε₀ is 34.5, and 1/ε∞ − 1/ε₀, as a mean over directions, is 0.199. The longitudinal polar modes that screen most lie between 31 and 90 meV.", "Electrons, at Γ: the conductivity mass is 1.3, and α uses ⟨√m⟩² = 1.1. Summed over the polar modes, α is 3.00, and with a mean phonon of 71 meV the length √(ħ/2mω) is 6.9 Å. The polaron is bound by 222 meV, and its mass is 2.4. Another valley at the zone-boundary point k = (0.5, 0.5, −0.5), 0.11 eV further from the gap, is left out.", "Holes, at Γ: the conductivity mass is 2.3, and α uses ⟨√m⟩² = 2.3, over 2 bands. Summed over the polar modes, α is 4.27, and with a mean phonon of 71 meV the length √(ħ/2mω) is 4.8 Å. The polaron is bound by 325 meV, and its mass is 7.4. With the band's anisotropy, the coupling adds to the polaron's mass, to first order, as α = 4.90 would in a round band. The bands' mixing, which is left out, would make the polaron heavier. By direction and band, the masses run from about 0.62 to 10 or more, so one mass stands for them only roughly. So heavy a carrier, with so short a length, may really be a small polaron, which this model doesn't describe. Many carriers would lie further from the edge than the band was followed, so the conductivity mass and the polaron's mass are rough. Another valley at a point near k = (0.42, 0, −0.15), 0.08 eV further from the gap, is left out. By another interpolation of the bands, summed over the whole zone with any other valleys, the conductivity mass is about 2.6 instead, so the polaron's mass counts as no value.", "Each band within 0.12 eV of an edge is calculated out to 0.4 Å⁻¹ from it, and interpolated smoothly between the calculated directions. The conductivity mass is from the carriers' mean squared speed in those bands, by Boltzmann's weights. Their kT is set to two fifths of the phonons' energy, so that a parabolic band's current would be carried at that energy.", "For the coupling and the range of masses, a band is taken as a parabola in each direction, which understates α and the polaron's mass where it flattens further out. Where it doesn't reach the phonons' energy, the parabola is fitted where it comes nearest to that, and is rough. In the coupling, a split-off band counts by its Boltzmann factor at 300 K, or is left out if it's over 0.04 eV away and flat in some direction. A polaron's mass is the conductivity mass times the factor that Feynman's whole solution gives for the ellipsoid that best fits its band.", "The remaining notes are on the crystal's structure and ground state.", "Learned potentials relaxed some other structures of this formula and put them higher, and DFT didn't calculate them, so one may still be lower."]}, "run_times": {"this_property": ["r²SCAN DFPT Γ-point phonons, permittivity and Born charges with their ground state (20 atoms, 36 k-points, further k-points of its own for the field's response): 49 s on 16 vCPUs (AMD EPYC).", "r²SCAN single point with band energies, 3 runs (20 atoms, 36 k-points): from 10 s (bands at 40 k-points) to 17 s (bands at 105 k-points) on 16 vCPUs (AMD EPYC), summing to 37 s.", "r²SCAN single point with band energies, 4 runs (20 atoms, 36 k-points): from 14 s (bands at 5 k-points) to 24 s (bands at 30 k-points) on 4 vCPUs (AMD EPYC), summing to 76 s.", "r²SCAN single point with band energies (20 atoms, 36 k-points, bands at 169 k-points): 33 s on 4 vCPUs (Intel Xeon).", "Together these used 30 vCPU-minutes."]}}